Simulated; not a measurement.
{"formula": "Ba2CaP2", "space_group": "P2_1/c", "property": "orbital make-up of the electronic states", "method": {"name": "r²SCAN+rVV10, with Löwdin's projections of the states", "program": "our DFT code", "known_error": "In our tests on 61 crystals, our DFT code and VASP agreed within 0.05 eV on a centre and 1 point on a share nine times in ten, but another choice of orbitals often changes a share by 10 to 60% of itself, and typically moves a centre by 0.1 eV, or by 0.3 for an early metal's d and 0.7 for a metal's p."}, "notes": ["Our DFT code projects the states on free atoms' orbitals, made orthogonal by Löwdin's method, and our own script averages over energy, so counts and shares are approximate.", "A shell's centre is the mean energy of the middle 80% of its filled states, over all its element's atoms, and its marks are the means around their 10% and 90% points. Its count includes its share of the bonds, so a formally empty shell has one too.", "Energies are from the valence-band top, and states are counted down to −17 eV. A shell may have gaps between its marks, so its centre is a mean and needn't be a level. Weight in a distant band can pull a mark far out, and the centre too.", "The shares of the highest filled and the lowest empty state are means over any states that are degenerate with them. Those within 0.3 eV can differ, since a flatter band nearby can outweigh that state.", "The rest of the states lies in shells that aren't named, such as most elements' outer s, or in no orbital, as between the atoms. Most metals' empty p shells aren't projected on, so their neighbours' counts and shares take in part of that weight.", "The empty d shells of Ba and Ca are projected on for the shares, and not for the counts.", "The d shells of Ba and Ca are wide enough to take in part of the neighbours' states, so their weight in the filled states can be too high.", "These states are calculated without spin–orbit coupling, which would split Ba 5p.", "The remaining notes are on the crystal's structure and ground state.", "The gap in r²SCAN+rVV10 is typically 20 to 30% too narrow, by our tests."], "structure": {"cell": {"a": 9.844, "b": 8.286, "c": 8.182, "beta": 97.67}, "sites": [["Ba", "4e", 0.0726, 0.2264, 0.0342], ["Ba", "4e", 0.3221, 0.6577, 0.943], ["Ca", "4e", 0.3758, 0.0934, 0.8509], ["P", "4e", 0.127, 0.5631, 0.2392], ["P", "4e", 0.4063, 0.1124, 0.1996]], "relaxed_in": "r²SCAN+rVV10", "starting_structure": "a calculated one from the Alexandria database"}, "values": {"filled_shells": {"Ba 5p": {"electrons_per_atom": 6.0, "centre_eV": -12.92, "lower_mark_eV": -13.2, "upper_mark_eV": -12.6}, "P 3p": {"electrons_per_atom": 5.0, "centre_eV": -0.74, "lower_mark_eV": -1.6, "upper_mark_eV": -0.2}}, "shares_within_0.3_eV_of_the_valence_band_top_percent": {"P 3p": 76, "Ba 5d": 13, "Ca 3d": 6, "the rest": 5}, "shares_within_0.3_eV_of_the_conduction_band_bottom_percent": {"Ba 5d": 74, "Ca 3d": 15, "P 3p": 3, "the rest": 8}, "shares_of_the_highest_filled_state_percent": {"P 3p": 79, "Ba 5d": 13, "Ca 3d": 4, "the rest": 4}, "shares_of_the_lowest_empty_state_percent": {"Ba 5d": 67, "Ca 3d": 19, "P 3p": 2, "the rest": 11}}, "ground_state": {"method": "r²SCAN+rVV10", "program": "our DFT code", "energy_above_hull_meV_per_atom": 0, "magnetic_order": "none"}, "notes_on_the_results": {"notes": ["The highest energy at which Ba 5p holds most of the states is −12.49 eV, and the next band begins 3.80 eV above that."]}, "run_times": {"this_property": ["Our DFT code, r²SCAN+rVV10 single point with density of states, 2 runs (20 atoms, 3×3×3 k-mesh, 294-point k-mesh for the density of states): 62 to 71 s each on 16 vCPUs (AMD EPYC).", "Of these, the runs added for the analysis of the shells (methods run: r²SCAN+rVV10) used 19 vCPU-minutes.", "Of these, the runs added for the analysis of the band edges (methods run: r²SCAN+rVV10) used 17 vCPU-minutes.", "A calculation may also rest on runs that weren't added for it."]}}